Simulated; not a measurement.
{"formula": "Nd2Ru3Ge5", "space_group": "Ibam", "property": "relaxed structure and formation energy", "method": {"name": "r²SCAN", "program": "our DFT code", "known_error": "On compounds of trivalent lanthanides with 4f in the core in our tests, it missed measured volumes by 1.5% and five formation enthalpies by 0.1 eV per atom on average. Its competing phases and elements may have used any of our builds. Put on one zero, their energies agreed within 0.13 meV per atom in nine of ten, but about one magnetic run in fifty ended in another state."}, "notes": ["A learned potential took the relaxation's first steps, and DFT finished it. No distortion of lower symmetry was looked for, except any that an order of spins or orbitals brings, so the crystal may be unstable against one.", "The hull is built from a list of measured and predicted phases of these elements, in the same method. Most of those were relaxed by a learned potential and then loosely by DFT, which in a few left the potential's cell as it was.", "The states at the Fermi level are averaged over about 0.1 eV.", "A label such as Ru1 counts that element's sites, in the structure's order.", "The formation energy is relative to double hcp Nd, hcp Ru and diamond Ge.", "Nd is calculated as trivalent, with its 4f electrons held in the core, so their moment and levels are left out. Its PAW file is pslibrary's, regenerated with an added f projector that was set by agreement with VASP.", "Holding 4f in the core leaves false steps in formation energy from one lanthanide to the next. The energy above the hull mostly cancels these steps. A frozen 4f shell overstates the lanthanides' contraction."], "values": {"formation_energy_eV_per_atom": -0.681, "energy_above_hull_meV_per_atom": 0, "band_gap_eV": 0.0, "states_at_fermi_level_per_eV_per_atom": 0.16, "unenhanced_sommerfeld_coefficient_mJ_per_K2_per_mol_of_atoms": 0.37, "density_g_per_cm3": 8.73, "volume_Å3_per_atom": 18.17, "magnetic_order_without_4f_moments": "none", "dimensions_of_bonding": 3, "is_polar": false, "nearest_neighbours_Å": {"Ru–Ge": 2.45, "Nd–Ge": 3.0}, "neighbours": {"Nd": "10 Ge at 3.00 to 3.45 Å and 6 Ru (1 at 3.23, 3 at 3.24 and 2 at 3.49 Å)", "Ru1": "6 Ge (4 at 2.51 and 2 at 2.62 Å), 2 Ru at 2.93 Å and 4 Nd at 3.49 Å", "Ru2": "5 Ge (1 at 2.45, 2 at 2.50 and 2 at 2.51 Å) and 4 Nd (1 at 3.23 and 3 at 3.24 Å)", "Ge1": "4 Ru at 2.51 Å, 2 Ge at 2.93 Å and 4 Nd at 3.22 Å", "Ge2": "3 Ru (2 at 2.50 and 1 at 2.62 Å), 4 Ge (2 at 2.68 and 2 at 2.93 Å) and 4 Nd (2 at 3.18 and 2 at 3.33 Å)", "Ge3": "3 Ru (1 at 2.45 and 2 at 2.51 Å), 2 Ge at 2.68 Å and 4 Nd (1 at 3.00, 2 at 3.14 and 1 at 3.45 Å)"}, "lowest_mixture_of_other_formulas": [{"formula": "NdRuGe3", "space_group": "I4mm", "share_of_atoms": 0.5, "formation_energy_eV_per_atom": -0.608, "structure_is_by_analogy": true}, {"formula": "NdRu2Ge2", "space_group": "I4/mmm", "share_of_atoms": 0.5, "formation_energy_eV_per_atom": -0.718, "structure_is_from": "the Materials Project"}], "energy_above_that_mixture_meV_per_atom": -18}, "structure": {"cell": {"a": 9.948, "b": 12.468, "c": 5.859}, "sites": [["Nd", "8j", 0.2315, 0.3637, 0], ["Ru", "4a", 0, 0, 0.25], ["Ru", "8j", 0.0937, 0.6456, 0], ["Ge", "4b", 0.5, 0, 0.25], ["Ge", "8g", 0, 0.2104, 0.25], ["Ge", "8j", 0.17, 0.0914, 0]], "relaxed_in": "r²SCAN", "before_relaxation": {"source": "a calculated one from the Open Quantum Materials Database", "space_group": "Ibam", "cell": {"a": 10.003, "b": 12.543, "c": 5.878}, "sites": [["Nd", "8j", 0.2318, 0.3636, 0], ["Ru", "4a", 0, 0, 0.25], ["Ru", "8j", 0.0931, 0.6457, 0], ["Ge", "4b", 0.5, 0, 0.25], ["Ge", "8g", 0, 0.2099, 0.25], ["Ge", "8j", 0.171, 0.0909, 0]]}}, "notes_on_the_results": {"notes": ["Learned potentials relaxed some other structures of this formula and put them higher, and DFT didn't calculate them, so one may still be lower. The nearest is in space group P4/mnc, and is estimated to lie about 15 meV per atom higher.", "The relaxed crystal is itself among the listed phases, one built by analogy with a form of Pr₂Ru₃Ge₅.", "No lower state came from starting with parallel spins.", "It has no gap, as the valence and conduction bands overlap, by at least 0.40 eV."]}, "run_times": {"relaxation_and_ground_state": ["The learned potential PET-OMat, first guess at the structure, which DFT may not use (20 atoms): 12 s on 4 vCPUs (AMD EPYC).", "Our DFT code, r²SCAN single point, 2 runs (20 atoms): 23 s (96 k-points, light settings) and 27 s (32 k-points, spin-polarised) on 4 vCPUs (AMD EPYC).", "Our DFT code, r²SCAN single point, 3 runs (20 atoms): from 15 s (96 k-points, spin-polarised, light settings) to 20 s (288 k-points) on 16 vCPUs (AMD EPYC), summing to 53 s.", "Our DFT code, r²SCAN relaxation, 2 runs (20 atoms): 12 s (45 k-points, 5 steps) and 20 s (135 k-points, 4 steps) on 16 vCPUs (AMD EPYC).", "Our DFT code, r²SCAN single point with band energies, 4 runs (20 atoms, 144 k-points): from 15 s (bands at 14 k-points) to 75 s (bands at 358 k-points) on 16 vCPUs (AMD EPYC), summing to 2.5 min.", "Together these used 67 vCPU-minutes."]}}